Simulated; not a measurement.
{"formula": "Ba2Pd4InGe", "space_group": "P-3m1", "property": "orbital make-up of the electronic states", "method": {"name": "r²SCAN, with Löwdin's projections of the states", "program": "our DFT code", "known_error": "In our tests on 61 crystals, our DFT code and VASP agreed within 0.05 eV on a centre and 1 point on a share nine times in ten, but another choice of orbitals often changes a share by 10 to 60% of itself, and typically moves a centre by 0.1 eV, or by 0.3 for an early metal's d and 0.7 for a metal's p."}, "notes": ["Our DFT code projects the states on free atoms' orbitals, made orthogonal by Löwdin's method, and our own script averages over energy, so counts and shares are approximate.", "A shell's centre is the mean energy of the middle 80% of its filled states, over all its element's atoms, and its marks are the means around their 10% and 90% points. Its count includes its share of the bonds, so a formally empty shell has one too.", "Energies are from the Fermi level, and states are counted down to −12 eV, or −17 for Ba 5p, In 5s, In 5p, Ge 4s and Ge 4p. A shell may have gaps between its marks, so its centre is a mean and needn't be a level. Weight in a distant band can pull a mark far out, and the centre too.", "Densities of states are of both spins, and are converged to about 5%, except beside narrow peaks and in dips. Those at the Fermi level are averaged over about 0.1 eV, so beside a steep edge they take in its tail.", "The rest of the states lies in shells that aren't named, such as most elements' outer s, or in no orbital, as between the atoms. Most metals' empty p shells aren't projected on, so their neighbours' counts and shares take in part of that weight.", "The empty d shell of Ba is projected on for the shares, and not for the counts.", "The d shell of Ba is wide enough to take in part of the neighbours' states, so its weight at the Fermi level can be too high.", "These states are calculated without spin–orbit coupling, which would split Ba 5p and In 5p."], "structure": {"cell": {"a": 4.528, "c": 11.186}, "sites": [["Ba", "2d", "1/3", "2/3", 0.255], ["Pd", "2d", "1/3", "2/3", 0.5396], ["Pd", "2d", "1/3", "2/3", 0.9515], ["In", "1a", 0, 0, 0], ["Ge", "1b", 0, 0, 0.5]], "relaxed_in": "r²SCAN", "starting_structure": "a calculated one from the Open Quantum Materials Database"}, "values": {"filled_shells": {"Ba 5p": {"electrons_per_atom": 6.0, "centre_eV": -13.87, "lower_mark_eV": -14.0, "upper_mark_eV": -13.7}, "Pd 4d": {"electrons_per_atom": 9.5, "centre_eV": -2.96, "lower_mark_eV": -4.4, "upper_mark_eV": -1.8}, "In 5s": {"electrons_per_atom": 1.3, "centre_eV": -5.95, "lower_mark_eV": -7.3, "upper_mark_eV": -1.5}, "In 5p": {"electrons_per_atom": 2.3, "centre_eV": -2.61, "lower_mark_eV": -5.1, "upper_mark_eV": -0.4}, "Ge 4s": {"electrons_per_atom": 1.5, "centre_eV": -8.75, "lower_mark_eV": -9.5, "upper_mark_eV": -3.6}, "Ge 4p": {"electrons_per_atom": 3.2, "centre_eV": -2.81, "lower_mark_eV": -5.0, "upper_mark_eV": -0.4}}, "states_at_the_fermi_level_per_eV_per_atom": 0.51, "mean_states_per_eV_per_atom_in_ranges_from_the_fermi_level": {"−1.5 to 0 eV": 0.42, "−0.3 to 0 eV": 0.48, "0 to 0.3 eV": 0.52, "0 to 1.5 eV": 0.57}, "shares_at_the_fermi_level_percent": {"Pd 4d": 25, "Ba 5d": 22, "Ge 4p": 18, "In 5p": 14, "In 5s": 2, "Ge 4s": 1, "the rest": 17}, "states_at_the_fermi_level_per_eV_per_atom_of_its_element": {"Ba 5d": 0.45, "Pd 4d": 0.26, "In 5s": 0.085, "In 5p": 0.59, "Ge 4s": 0.037, "Ge 4p": 0.75}}, "ground_state": {"method": "r²SCAN", "program": "our DFT code", "energy_above_hull_meV_per_atom": 63, "magnetic_order": "none"}, "notes_on_the_results": {"notes": ["Within 1.5 eV of the Fermi level the density of states, per eV and atom and averaged over about 0.1 eV, is highest (0.83) at +1.40 eV. Within 1.5 eV of the Fermi level it is lowest (0.30) at −1.00 eV."]}, "run_times": {"this_property": ["Our DFT code, r²SCAN single point with density of states, 2 runs (8 atoms, 324 k-points, 1,734-point k-mesh for the density of states): 18 to 23 s each on 16 vCPUs (AMD EPYC).", "Of these, the runs added for the analysis of the shells (methods run: r²SCAN) used 4.8 vCPU-minutes.", "Of these, the runs added for the analysis of the Fermi level (methods run: r²SCAN) used 6.1 vCPU-minutes.", "A calculation may also rest on runs that weren't added for it."]}}